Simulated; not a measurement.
{"formula": "Na3NpZr2S6", "space_group": "C2/m", "property": "magnetic ground state among collinear orders", "method": {"name": "r²SCAN", "program": "dft", "known_error": "On compounds of Ce, Yb and the actinides in our tests, it told rightly whether a magnet has a net moment or is an antiferromagnet in 29 of 41, and gave moments to 30 of 43 that have no magnetic order."}, "notes": ["The moments are spins alone, and a site's is that within a sphere whose radius is about 0.4 of its atom's shortest bond.", "The values with spin–orbit coupling rest on a further run, with no atom moved and the spins started along c. All the others leave it out. A small change in an actinide's spin doesn't show that the coupling matters little.", "A partly filled 5f shell has several states in r²SCAN, and a calculation can end in one that is up to 0.1 eV per atom above the lowest, with another gap and another ranking of the magnetic orders. In our tests, r²SCAN's volumes for metals with moments on uranium, plutonium or americium ran from 6% too small to 15% too large.", "The moments on neptunium are the spins alone, without the orbital moment, which opposes the spin and is usually as large or larger. The real moments on neptunium, and their order, may be quite different, and in many such metals they vanish.", "The fillings of the 5f orbitals in these states weren't compared, so some of the difference between them may not be a coupling of the spins.", "DFT can miss strong correlation in the 5f bands of neptunium, so the real states at the Fermi level may be quite different.", "r²SCAN can give a metal moments that are too large, or that the real one lacks, and can choose the wrong order."], "caution": "Some of these results are doubtful; see the notes after them.", "structure": {"cell": {"a": 6.588, "b": 11.42, "c": 7.072, "beta": 108.21}, "sites": [["Na", "2a", 0, 0, 0], ["Na", "4g", 0, 0.3368, 0], ["Np", "2d", 0, 0.5, 0.5], ["Zr", "4h", 0, 0.1672, 0.5], ["S", "4i", 0.2253, 0, 0.7279], ["S", "8j", 0.2518, 0.3246, 0.728]], "relaxed_in": "r²SCAN", "starting_structure": "a calculated one from the Alexandria database"}, "values": {"magnetic_order": "antiferromagnetic", "kind_of_order_is_decided_in_this_method": true, "net_moment_μB_per_formula_unit": 0.0, "site_moments_μB": {"Np": [3.5, -3.5], "Zr": [0.08, -0.08]}, "with_spin_orbit": {"sizes_of_spin_moments_μB": {"Np": 3.34}}, "without_it_on_the_same_k_points": {"sizes_of_spin_moments_μB": {"Np": 3.5}}, "list_of_orders": [{"order": "the ground state's order (spins opposed in 2/3 of the Np–Np pairs at 6.59 Å and none at 7.07 Å)", "energy_meV_per_magnetic_atom": -41}, {"order": "spins opposed in 2/3 of the Np–Np pairs at 6.59 Å and all at 7.07 Å", "energy_meV_per_magnetic_atom": -40}, {"order": "parallel spins", "energy_meV_per_magnetic_atom": 0}, {"order": "spins opposed in none of the Np–Np pairs at 6.59 Å and all at 7.07 Å", "energy_meV_per_magnetic_atom": 0.3}]}, "ground_state": {"method": "r²SCAN", "program": "dft", "energy_above_hull_meV_per_atom": 32}, "notes_on_the_results": {"notes": ["By their coarse meshes of k-points, the list's energies can be several meV off.", "Spins are opposed in 2/3 of the Np–Np pairs at 6.59 Å and in none at 7.07 Å. The spins form alternating (010) layers, 5.7 Å apart. With its spins parallel, the net moment is 4.33 μB per formula unit, which counts the spin outside the spheres too.", "This is the lowest state found from six collinear starts. The list's distances and energies, per Np, are from rougher runs with fewer k-points, on the structure relaxed from parallel spins. With the full k-points, and relaxed only where that promised a gain, this state lies 42 meV per Np below parallel spins. Relaxing this order promised next to no gain, so its structure is the one to which the parallel start relaxed."]}}